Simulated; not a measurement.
{"formula": "BaFeAl3", "space_group": "Pm-3m", "property": "magnetocrystalline anisotropy and orbital moments", "method": {"name": "r²SCAN with spin–orbit coupling, by second variation with a local stand-in for r²SCAN's exchange–correlation kernel in the spins' response", "program": "dft", "known_error": "We haven't tested its orbital moments against measurements."}, "notes": ["In the calculated order, spins are opposed in all of the Fe–Fe pairs at 4.73 Å and in none at 6.68 Å. The real crystal's pattern can be another.", "Orbital moments are means over a site's atoms, within atomic spheres, in second variation, and positive where parallel to the atom's spin.", "The finest k-mesh has 216 points, with 122 empty bands and a smearing of 0.1 eV.", "The remaining notes are on the crystal's structure and ground state.", "r²SCAN puts the magnetic metals Cr, Fe and Co too low in energy beside many of their compounds, so one that has been made can seem unstable, most of all where that element is among its competing phases.", "r²SCAN can give a metal moments that are too large, or that the real one lacks, and can choose the wrong order."], "structure": {"cell": {"a": 4.727}, "sites": [["Ba", "1a", 0, 0, 0], ["Fe", "1b", 0.5, 0.5, 0.5], ["Al", "3c", 0, 0.5, 0.5]], "relaxed_in": "r²SCAN", "starting_structure": "a calculated one from the Alexandria database"}, "values": {"anisotropy_constant_MJ_per_m3": null, "orbital_moments_μB": {"spins along a": {"Fe": 0.037}}}, "ground_state": {"method": "r²SCAN", "program": "dft", "energy_above_hull_meV_per_atom": 108, "magnetic_order": "antiferromagnetic"}, "notes_on_the_results": {"notes": ["Spin–orbit coupling is added to the collinear state by second variation. In r²SCAN the spin moments within atomic spheres are Fe ±1.45 μB.", "The crystal and its order are cubic, so to second order in the coupling no direction is favoured. The fourth-order constant that is left isn't calculated. In a metal it is usually some hundredths of a MJ/m³, but can be much more where an atom has a large orbital moment."]}, "run_times": {"this_property": ["r²SCAN single point with force-theorem magnetic anisotropy (10 atoms, 6×6×6 k-mesh, spin-polarised): 42 s on 4 vCPUs (AMD EPYC)."]}}